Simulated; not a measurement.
{"formula": "EuAuIn", "space_group": "Pnma", "property": "Mössbauer parameters", "of": {"nucleus": "151Eu"}, "method": {"name": "r²SCAN", "program": "dft", "known_error": "In our tests its isomer shifts missed 26 measured ones by 1.3 mm/s on average, of a range of 14."}, "notes": ["The parameters are for atoms at rest. Velocities are for the γ ray of 21.54 keV. The coupling is eQVzz, for the ground level's tabulated quadrupole moment Q of +903 mb (Stone, IAEA, INDC(NDS)-0833, 2021).", "The isomer shift is against EuF₃, from the density at the nucleus by a straight line that is fitted to the measured shifts of 26 sites. It spreads the shifts of Eu(II) about half as widely again as they are measured. For Eu(III) it has held only in oxides and a fluoride. Beside Cl and Br, r²SCAN left that ion partly divalent, and its shift 4 mm/s too low. We haven't compared this nucleus's calculated couplings with measured ones.", "Spin–orbit coupling is left out, which can move the gradients at and beside Eu, Au and In. In our tests it moved some heavy elements' by next to nothing, and Bi's in Bi₂Se₃ by over half.", "The gradients are those of the magnetic state, whose order, uneven filling of the orbitals or slight distortion can give a site a gradient or an asymmetry that the structure's symmetry forbids.", "In a metal, Eu that is really trivalent or of intermediate valence can come out too nearly divalent, with a shift that is several mm/s too low.", "The remaining notes are on the crystal's structure and ground state.", "r²SCAN puts Eu's filled 4f levels too high, which narrows the gap of a compound of divalent Eu or closes it, and its volume can be 5% too small.", "r²SCAN can choose the wrong magnetic order in a metal."], "caution": "The crystal's structure or ground state is in some doubt; see the notes after the results.", "values": {"sites": {"Eu": {"isomer_shift_mm_per_s": -8.5, "quadrupole_coupling_mm_per_s": 8.05, "Vzz_1e21_V_per_m2": 6.4, "asymmetry": 0.07, "Vzz_axis": "at 20° to its shortest bond (to Au)"}}}, "structure": {"cell": {"a": 7.581, "b": 4.747, "c": 8.362}, "sites": [["Eu", "4c", 0.0221, 0.25, 0.1888], ["Au", "4c", 0.2796, 0.25, 0.8904], ["In", "4c", 0.1636, 0.25, 0.5693]], "relaxed_in": "r²SCAN", "starting_structure": "a measured one from the Crystallography Open Database"}, "ground_state": {"method": "r²SCAN", "program": "dft", "energy_above_hull_meV_per_atom": 0, "magnetic_order": "antiferromagnetic", "kind_of_order_is_decided_in_this_method": false}, "notes_on_the_results": {"notes": ["No hyperfine field is given, since in our tests at Eu and Gd its contact part was 3 to 8 times the whole measured field.", "The remaining notes are on the crystal's structure and ground state.", "The magnetic order is undecided, since the lowest states are too close to rank with confidence.", "In its magnetic order, a distortion strains the crystal by up to 0.2%, which is averaged out in the structure that is given.", "Spin–orbit coupling takes the ground state's density of states at the Fermi level from 0.60 to 0.88 per eV per atom. So large a change may come from a sharp peak, and is then unreliable."]}, "run_times": {"this_property": ["r²SCAN single point with electric field gradients, 2 runs (24 atoms, spin-polarised): 2.0 min (144 k-points) and 9.3 min (336 k-points) on 16 vCPUs (AMD EPYC)."]}}